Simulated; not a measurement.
{"subject": "A step of wet etching: the Si–H bond of Si(GeH₃)F₂–H, attacked in water by H₂O₂, as an oxidant, with 3 further water molecules", "context": "The cluster is a free molecule that stands for one site of SiGe, with no lattice to hold it. The etchant is met in peroxide baths. Clusters and etchants are crossed systematically, so this needn't be a workable etch, and one step's rate isn't a film's etch rate.", "cluster_smiles": "F[Si:1](F)([GeH3])[H:2]", "etchant_smiles": "[OH:3][OH:4]", "numbered_atoms": "1 is the centre, 2 leaves it, and 3 or an atom like it attacks, and parts from 4. Protons on N, O, S and halogens are free to move, so the names are of the starting forms.", "total_charge": 0, "method": {"search": "A learned potential (OrbMol-v2), with a correction for the solvent that we fitted to DFT, searched at random for the complexes, intermediates and saddles, with protons passing directly or by way of the other molecules. It kept only paths on which the named etchant breaks the named bond, though a water may bind the centre too, and which leave the cluster's other bonds whole. So an attack by another of the molecules, on another bond or on a capping group may be faster. Most of that search ran on a quicker network that we taught to copy the potential, which then refined the lowest. All structures are closed shells, so no path by way of radicals, or of the solid's own electrons and holes, was searched.", "structures_and_vibrations": "B3LYP-D4 in PySCF, in a C-PCM continuum of water with SMD's radii (but at least 2 Å for metals), then converged the lowest candidates, followed each saddle downhill to both its ends by relaxations in short steps, and gave the vibrations, by differences of its forces. Its basis is def2-SVP on H to F, and def2-TZVP on heavier atoms without the main groups' f functions, with diffuse functions on N, chalcogens and halogens. Every structure, vibration and energy here is from DFT or beyond. ", "energies": "Final energies are single points by PySCF, in the def2-TZVPD basis with density fitting, in SMD's continuum of water at 25 °C, with SMD18's radii for Br and I and at least 2 Å for each metal. Elements past Kr have def2's scalar-relativistic core potentials, and there is no other relativity, no spin–orbit coupling and no counterpoise correction. The second continuum is C-PCM, with 1.2 times the van der Waals radii (1.32 Å for H, and at least 2.4 Å for metals) and no surface tensions. The values in a vacuum are on the same structures. There most ions with two or more negative charges don't bind their last electrons, which only the basis holds in. CCSD(T) is a composite estimate of its basis limit in a vacuum, with ωB97M-V's solvation energy added: Hartree–Fock in quadruple zeta, MP2's correlation extrapolated from triple and quadruple zeta (both by PySCF), and Psi4's DLPNO-CCSD(T) less its local MP2 in triple zeta, with its normal cut-offs, but for a tight one on pairs and looser ones on triples. The bases are jun-cc-pV(n+d)Z for H, B to F and Al to Cl, cc-pwCVnZ for the d block, and aug-cc-pwCVnZ less its highest diffuse shell for the heavier p block, with core potentials from Cu on. The d block's outer cores and the heavier p block's d shells are correlated, and other cores are frozen. On 14 small reactions of ours, the local approximation was 0.014 eV (0.6% of their mean size) from canonical CCSD(T) on average, and at most 0.04 eV (3%), and bound every complex a little too weakly.", "charges_and_bond_orders": "Charges, Wiberg's bond orders (both in intrinsic atomic orbitals) and frontier levels are ωB97M-V's in SMD. Atoms are numbered by their lines in that point's own structure, and angles are in degrees.", "free_energies": "A free energy adds to each method's energy the zero-point and thermal terms of a rigid rotor and harmonic oscillator, with Grimme's free-rotor entropy for soft modes, at 1 mol/L. Each state is the lowest arrangement that was found for it, with no symmetry number or entropy of conformers, so values are for one bond. Changes of conformer and of hydrogen bonds, the moves of protons away from an intermediate's centre or within the reactants' and products' complexes, and a metal's uptake of water are all taken to be fast.", "barriers_and_rates": "The barrier is the largest rise in free energy along the path, from the separate reactants, their complex, or any intermediate that is reached before that rise's top. B3LYP-D4, with estimated thermal terms, judges which minima off the path are so reached. But where such a minimum seemed deep enough to raise the barrier, and its way in lay within about 30 kJ/mol of that top, ωB97M-V at 25 °C settles it for all methods. Every method's barrier is along the path that is lowest by ωB97M-V, which needn't be its own lowest. Rates are Eyring's, with no tunnelling or recrossing. The continuum is that of pure water at 25 °C at every temperature, which is a rough stand-in for a hot or concentrated bath, and its own entropy is counted in the energy. Bringing molecules together costs a gas's entropy here, so a barrier from the separate reactants probably grows too fast with temperature, by roughly 15 kJ/mol in 100 K, and these rates give no reliable activation energy."}, "known_errors": "These calculations missed their check against measurements, in every method. On 31 measured rates of molecules in water, ωB97M-V's barriers are 13 kJ/mol (17%) off on average, which is over a hundredfold in rate. It orders 49 of 53 clearly different pairs of molecules' rates rightly, but its differences are about as far off as the measured ones are large. Against 19 etch rates of Si, Ge and their compounds, each taken as one site's barrier, it's 27 kJ/mol (30%) off, and orders only 16 of 21 clear pairs rightly, so it doesn't predict selectivities. Its 22 activation energies are 30 kJ/mol (51%) too low on average. No molecule tested an oxidation, fluoride's attack on Si, or any bond of Si or Ge but Si–O, and nothing tested HfO₂, ZrO₂, a low-k film or any III–V compound but AlN. For Si–Si and Si–H bonds, ωB97M-V's barriers are 4 kJ/mol (5%) off on average against five etch rates of silicon, in baths with no oxidant. In our oxidations by peroxides, ωB97M-V is on average 14 kJ/mol (about 12% of the barrier) above CCSD(T) at 100 highest saddles whose O–O is over 1.7 Å, by up to 49, but on average level with it at 292 shorter ones. So a barrier with a long O–O is probably too high, and its choice between two mechanisms with unlike O–O lengths is unreliable. The products' complex is the lowest oxidised form that was found, which may lie further steps beyond the last saddle. In our own tests, three new searches in place of the one, with an earlier and less thorough way of following them up, moved 102 barriers by 4 kJ/mol (6%) on average, 13 of them by over 10, and by at most 26. Converging and vibrating the structures again in a triple-zeta basis on every atom moved 21 smaller cases' barriers by 1.2 kJ/mol (1.4%) on average, and by at most 4. The forces leave out the grid's response. Adding it, on a finer grid, moved 34 structures' free energies by 0.3 kJ/mol on average (0.4% of a typical barrier), and by at most 3.", "separate_reactants": {"about": "The zero of every level is the cluster alone at 1 mol/L, and the etchant together with its waters at 1 mol/L, each in the continuum.", "cluster": {"centre": "Si2", "centre's_charge": 1.38, "centre's_neighbours": [{"atoms": "Si2–H5", "group": "H, which leaves", "length_ang": 1.476, "bond_order": 0.88, "charge": -0.18}, {"atoms": "Si2–F1", "group": "F", "length_ang": 1.622, "bond_order": 0.63, "charge": -0.59, "hydrogen_bonds_accepted": 0, "angle_from_the_leaving_atom": 106}, {"atoms": "Si2–F3", "group": "F", "length_ang": 1.622, "bond_order": 0.63, "charge": -0.59, "hydrogen_bonds_accepted": 0, "angle_from_the_leaving_atom": 106}, {"atoms": "Si2–Ge4", "group": "GeH₃", "length_ang": 2.385, "bond_order": 0.95, "charge": 0.19, "angle_from_the_leaving_atom": 119}], "highest_filled_eV": -10.286, "lowest_empty_eV": 1.073}, "etchant_with_its_waters": {"molecules": "H₂O₂ + 3 H₂O", "highest_filled_eV": -10.452}}, "mechanism": "oxidation in several steps", "lowest_path_found": [{"point": "the reactants' complex", "molecules": "GeSiH₄F₂ + H₂O₂ + 3 H₂O", "free_energy_at_25_C_kJ_per_mol": {"ωB97M-V": 26.4, "PBE0-D3(BJ)": 28.6, "r²SCAN-D4": 24.8, "LC-ωPBE-D3(BJ)": 30.8, "ωB97M-V in C-PCM": 25.9}, "energy_without_thermal_terms_by_ωB97M-V_kJ_per_mol": -27.0, "centre": "Si2", "centre's_charge": 1.34, "centre's_neighbours": [{"atoms": "Si2–H5", "group": "H, which leaves", "length_ang": 1.47, "bond_order": 0.88, "charge": -0.18}, {"atoms": "Si2–F1", "group": "F", "length_ang": 1.634, "bond_order": 0.6, "charge": -0.58, "hydrogen_bonds_accepted": 1, "angle_from_the_leaving_atom": 110}, {"atoms": "Si2–F3", "group": "F", "length_ang": 1.641, "bond_order": 0.59, "charge": -0.61, "hydrogen_bonds_accepted": 0, "angle_from_the_leaving_atom": 103}, {"atoms": "Si2–Ge4", "group": "GeH₃", "length_ang": 2.386, "bond_order": 0.94, "charge": 0.19, "angle_from_the_leaving_atom": 124}]}, {"point": "saddle 1", "what": "Between the two ends of its descents, Si2–O6 forms and H14 moves from O6 to O10.", "unstable_mode_per_cm": "398i", "that_mode_mostly_changes": ["O6–H14", "O10–H14"], "free_energy_at_25_C_kJ_per_mol": {"ωB97M-V": 38.6, "PBE0-D3(BJ)": 34.9, "r²SCAN-D4": 24.6, "LC-ωPBE-D3(BJ)": 37.0, "ωB97M-V in C-PCM": 38.8}, "energy_without_thermal_terms_by_ωB97M-V_kJ_per_mol": -11.1, "centre": "Si2", "centre's_charge": 1.34, "centre's_neighbours": [{"atoms": "Si2–H5", "group": "H, which leaves", "length_ang": 1.482, "bond_order": 0.84, "charge": -0.21}, {"atoms": "Si2–F1", "group": "F", "length_ang": 1.699, "bond_order": 0.5, "charge": -0.65, "hydrogen_bonds_accepted": 0, "angle_from_the_leaving_atom": 94}, {"atoms": "Si2–F3", "group": "F", "length_ang": 1.649, "bond_order": 0.59, "charge": -0.6, "hydrogen_bonds_accepted": 0, "angle_from_the_leaving_atom": 116}, {"atoms": "Si2–Ge4", "group": "GeH₃", "length_ang": 2.394, "bond_order": 0.91, "charge": 0.14, "angle_from_the_leaving_atom": 128}, {"atoms": "Si2–O6", "group": "O(O)", "length_ang": 1.936, "bond_order": 0.39, "charge": -0.44, "hydrogen_bonds_accepted": 1, "angle_from_the_leaving_atom": 80}], "other_changing_bonds": [{"atoms": "O6–H14", "length_ang": 1.247, "bond_order": 0.38}, {"atoms": "O10–H14", "length_ang": 1.173, "bond_order": 0.45}]}, {"point": "intermediate 1", "what": "an adduct", "molecules": "GeSiH₅O₂F₂⁻ + H₃O⁺ + 2 H₂O", "free_energy_at_25_C_kJ_per_mol": {"ωB97M-V": 34.5, "PBE0-D3(BJ)": 31.7, "r²SCAN-D4": 21.0, "LC-ωPBE-D3(BJ)": 35.8, "ωB97M-V in C-PCM": 43.9}, "energy_without_thermal_terms_by_ωB97M-V_kJ_per_mol": -22.0, "centre": "Si2", "centre's_charge": 1.35, "centre's_neighbours": [{"atoms": "Si2–H5", "group": "H, which leaves", "length_ang": 1.479, "bond_order": 0.86, "charge": -0.21}, {"atoms": "Si2–F1", "group": "F", "length_ang": 1.671, "bond_order": 0.56, "charge": -0.59, "hydrogen_bonds_accepted": 1, "angle_from_the_leaving_atom": 113}, {"atoms": "Si2–F3", "group": "F", "length_ang": 1.716, "bond_order": 0.48, "charge": -0.66, "hydrogen_bonds_accepted": 0, "angle_from_the_leaving_atom": 93}, {"atoms": "Si2–Ge4", "group": "GeH₃", "length_ang": 2.413, "bond_order": 0.87, "charge": 0.12, "angle_from_the_leaving_atom": 129}, {"atoms": "Si2–O6", "group": "O(O)", "length_ang": 1.837, "bond_order": 0.48, "charge": -0.52, "hydrogen_bonds_accepted": 1, "angle_from_the_leaving_atom": 91}]}, {"point": "saddle 2", "what": "Between the two ends of its descents, H5–O6 forms, Si2–H5 breaks, O6–O7 breaks and H19 moves from O9 to O7.", "unstable_mode_per_cm": "662i", "that_mode_mostly_changes": ["H5–O6", "O6–O7"], "free_energy_at_25_C_kJ_per_mol": {"ωB97M-V": 95.7, "PBE0-D3(BJ)": 70.9, "r²SCAN-D4": 31.8, "LC-ωPBE-D3(BJ)": 112.5, "ωB97M-V in C-PCM": 102.9}, "energy_without_thermal_terms_by_ωB97M-V_kJ_per_mol": 47.0, "centre": "Si2", "centre's_charge": 1.46, "centre's_neighbours": [{"atoms": "Si2–H5", "group": "H, which leaves", "length_ang": 1.587, "bond_order": 0.54, "charge": -0.17}, {"atoms": "Si2–F1", "group": "F", "length_ang": 1.681, "bond_order": 0.51, "charge": -0.6, "hydrogen_bonds_accepted": 1, "angle_from_the_leaving_atom": 162}, {"atoms": "Si2–F3", "group": "F", "length_ang": 1.646, "bond_order": 0.58, "charge": -0.61, "hydrogen_bonds_accepted": 0, "angle_from_the_leaving_atom": 94}, {"atoms": "Si2–Ge4", "group": "GeH₃", "length_ang": 2.399, "bond_order": 0.87, "charge": 0.13, "angle_from_the_leaving_atom": 94}, {"atoms": "Si2–O6", "group": "O(O)", "length_ang": 1.683, "bond_order": 0.7, "charge": -0.57, "hydrogen_bonds_accepted": 0, "angle_from_the_leaving_atom": 64}], "other_changing_bonds": [{"atoms": "H5–O6", "length_ang": 1.733, "bond_order": 0.21}, {"atoms": "O6–O7", "length_ang": 1.706, "bond_order": 0.69}, {"atoms": "O7–H19", "length_ang": 1.427, "bond_order": 0.25}, {"atoms": "O9–H19", "length_ang": 1.065, "bond_order": 0.59}], "other_imaginary_modes_counted_as_real_per_cm": ["19i"]}, {"point": "the products' complex", "molecules": "GeSiH₄OF₂ + 4 H₂O", "free_energy_at_25_C_kJ_per_mol": {"ωB97M-V": -437.8, "PBE0-D3(BJ)": -437.5, "r²SCAN-D4": -441.8, "LC-ωPBE-D3(BJ)": -440.0, "ωB97M-V in C-PCM": -434.2}, "energy_without_thermal_terms_by_ωB97M-V_kJ_per_mol": -495.3, "centre": "Si2", "centre's_charge": 1.66, "centre's_neighbours": [{"atoms": "Si2–H5", "group": "H(O), which leaves", "length_ang": 4.093, "bond_order": 0, "charge": 0.41}, {"atoms": "Si2–F1", "group": "F", "length_ang": 1.619, "bond_order": 0.62, "charge": -0.59, "hydrogen_bonds_accepted": 0}, {"atoms": "Si2–F3", "group": "F", "length_ang": 1.616, "bond_order": 0.63, "charge": -0.59, "hydrogen_bonds_accepted": 0}, {"atoms": "Si2–Ge4", "group": "GeH₃", "length_ang": 2.378, "bond_order": 0.92, "charge": 0.16}, {"atoms": "Si2–O6", "group": "OH", "length_ang": 1.616, "bond_order": 0.81, "charge": -0.92, "hydrogen_bonds_accepted": 1}], "imaginary_modes_counted_as_real_per_cm": ["14i"]}], "barrier": {"at_25_C_kJ_per_mol": {"ωB97M-V": 95.7, "PBE0-D3(BJ)": 70.9, "r²SCAN-D4": 31.8, "LC-ωPBE-D3(BJ)": 112.5, "ωB97M-V in C-PCM": 102.9}, "range_over_the_methods_kJ_per_mol": 80.7, "that_range_as_percent_of_ωB97M-V's_barrier": 84, "by_ωB97M-V_it_runs": "from the separate reactants to saddle 2", "its_parts_by_ωB97M-V_kJ_per_mol": {"energy_in_a_vacuum": 28.4, "the_continuum": 18.7, "zero_point_energy": -3.8, "thermal_enthalpy": -1.1, "minus_T_times_entropy": 53.6}, "the_same_rise_by_the_structures'_B3LYP-D4_kJ_per_mol": 73.9}, "rates": [{"celsius": 25, "barrier_by_ωB97M-V_kJ_per_mol": 95.7, "log10_of_the_rate_per_second_with_1_mol_per_L_of_etchant": {"ωB97M-V": -4.0, "PBE0-D3(BJ)": 0.4, "r²SCAN-D4": 7.2, "LC-ωPBE-D3(BJ)": -6.9, "ωB97M-V in C-PCM": -5.2}, "log10_of_the_dilute_rate_constant_from_the_separate_reactants_by_ωB97M-V_L_per_mol_s": -4.0}, {"celsius": 80, "barrier_by_ωB97M-V_kJ_per_mol": 106.3, "log10_of_the_rate_per_second_with_1_mol_per_L_of_etchant": {"ωB97M-V": -2.8, "PBE0-D3(BJ)": 0.8, "r²SCAN-D4": 6.6, "LC-ωPBE-D3(BJ)": -5.3, "ωB97M-V in C-PCM": -3.9}}], "net_reaction": {"about": "That bond's reaction with the neutral reagent, between separate molecules in the continuum with no explicit water, each at 1 mol/L but for water, which is pure. The path's own products may differ from these, as by taking up water. Against eight measured equilibria, ωB97M-V's net reactions are 28 kJ/mol (109%) too favourable for the four in which HF replaces a borate's OH, and 6 (47%) off on average for the rest.", "smiles": "F[SiH](F)[GeH3] + OO >> O + O[Si](F)(F)[GeH3]", "free_energy_at_25_C_kJ_per_mol": {"ωB97M-V": -452.6, "PBE0-D3(BJ)": -445.5, "r²SCAN-D4": -449.2, "LC-ωPBE-D3(BJ)": -452.8, "CCSD(T)": -463.6, "ωB97M-V in C-PCM": -450.2}, "energy_without_thermal_terms_by_ωB97M-V_kJ_per_mol": -470.2}, "starts_in_the_search": 9055, "series": ["Si–H, with F or GeH₃ on the centre, in which what changes is the number of GeH₃ groups on the centre", "Si(GeH₃)–H, with H or F on the centre, in which what changes is the number of F groups on the centre", "Si(GeH₃)F₂–H with each etchant"], "structures_ang": {"the separate cluster": ["F -2.198 0.396 0.421", "Si -0.675 0.909 0.205", "F -0.264 1.556 1.635", "Ge 0.748 -0.937 -0.296", "H -0.744 2.029 -0.755", "H 2.191 -0.422 -0.421", "H 0.292 -1.558 -1.626", "H 0.650 -1.973 0.837"], "the reactants' complex": ["F -1.245 -1.172 -0.765", "Si -1.052 -0.203 -2.066", "F -2.212 -0.821 -3.048", "Ge -1.738 2.043 -1.648", "H 0.188 -0.565 -2.769", "O 0.881 0.723 -0.671", "O 2.094 -0.048 -0.591", "O 1.001 -2.262 0.578", "O 0.708 -1.026 3.045", "O 0.520 1.419 1.850", "H -1.566 2.386 -0.160", "H -3.220 2.200 -2.041", "H -0.885 3.001 -2.498", "H 0.724 1.015 0.282", "H 1.783 -0.910 -0.206", "H 1.341 -3.158 0.431", "H 0.121 -2.241 0.160", "H 1.518 -1.120 3.569", "H 0.862 -1.565 2.235", "H 0.563 0.563 2.351", "H -0.388 1.740 1.963"], "saddle 1": ["F 3.033 -0.422 1.539", "Si 1.602 0.257 0.924", "F 1.063 -1.198 0.366", "Ge 0.773 0.916 3.071", "H 2.312 1.100 -0.068", "O 0.083 1.085 0.055", "O -1.188 0.617 0.548", "O -0.677 -1.485 -2.910", "O -2.265 -1.650 -0.731", "O -0.101 0.960 -2.354", "H 1.943 1.255 4.023", "H -0.016 -0.237 3.732", "H -0.159 2.145 3.025", "H 0.005 1.016 -1.187", "H -1.682 1.447 0.677", "H 0.088 -2.076 -2.826", "H -1.251 -1.680 -2.122", "H -2.114 -2.396 -0.130", "H -1.918 -0.866 -0.254", "H -0.275 -0.015 -2.621", "H 0.743 1.225 -2.757"], "intermediate 1": ["F -1.535 1.184 -1.510", "Si -2.105 0.241 -0.254", "F -3.110 1.528 0.272", "Ge -0.916 0.313 1.845", "H -3.256 -0.598 -0.652", "O -0.937 -1.102 -0.711", "O -1.206 -1.644 -2.040", "O 1.174 1.917 -1.581", "O 2.766 -0.783 1.336", "O 1.533 -0.552 -0.925", "H 0.071 1.506 1.853", "H -0.091 -0.946 2.201", "H -1.899 0.548 3.015", "H 2.086 -0.844 2.029", "H -1.495 -2.548 -1.826", "H 0.198 1.881 -1.606", "H 1.386 2.540 -0.867", "H 2.020 -0.654 -0.034", "H 3.274 -1.608 1.409", "H 1.501 0.442 -1.162", "H 0.540 -0.822 -0.793"], "saddle 2": ["F -0.772 1.342 1.348", "Si 0.074 0.005 1.915", "F -0.052 0.465 3.490", "Ge 2.212 0.551 0.973", "H 0.478 -1.488 2.264", "O -0.978 -1.191 1.372", "O -2.340 -0.709 0.467", "O 0.771 -1.723 -2.046", "O -1.328 -0.215 -1.754", "O -0.509 2.202 -1.295", "H 2.332 1.978 0.394", "H 2.570 -0.440 -0.161", "H 3.311 0.381 2.047", "H -0.583 2.154 -0.321", "H -2.773 -1.580 0.452", "H -0.510 -0.806 -1.870", "H 1.437 -1.452 -1.390", "H -1.005 0.746 -1.663", "H -1.777 -0.462 -0.821", "H -1.135 2.892 -1.567", "H 0.575 -2.650 -1.834"], "the products' complex": ["F -0.297 3.518 -0.273", "Si -0.477 1.974 0.180", "F -1.278 2.107 1.578", "Ge -1.766 0.811 -1.445", "H 0.737 -0.090 3.500", "O 0.971 1.370 0.566", "O 2.285 -0.122 -1.067", "O -0.706 -2.006 1.246", "O 1.076 -0.475 2.677", "O 0.558 -2.193 -1.175", "H -2.374 -0.447 -0.807", "H -0.854 0.419 -2.617", "H -2.888 1.739 -1.942", "H 1.508 0.821 -0.107", "H 1.674 -0.902 -1.172", "H -0.113 -1.462 1.820", "H -1.494 -1.458 1.109", "H 2.371 0.263 -1.953", "H 1.106 0.271 2.040", "H 0.073 -2.135 -0.311", "H -0.113 -2.003 -1.849"]}, "run_times": ["search by a learned potential (OrbMol-v2) plus a model of solvation, 2 runs (13 to 21 atoms): 121 to 1,186 s each on 16 vCPUs (AMD EPYC).", "convergence of saddles, with the descents to their ends, by B3LYP-D4 in C-PCM water, in PySCF, 3 runs (21 atoms): 496 to 911 s each on 8 vCPUs (AMD EPYC).", "relaxation of the lowest candidates by B3LYP-D4 in C-PCM water, in PySCF, 3 runs (21 atoms): 273 to 307 s each on 8 vCPUs (AMD EPYC).", "vibrations by B3LYP-D4 in C-PCM water, in PySCF, 5 runs (21 atoms): 412 to 526 s each on 16 vCPUs (AMD EPYC, Intel Xeon).", "def2-TZVPD single points in PySCF, in four functionals in SMD water, and in ωB97M-V also in C-PCM and a vacuum, 12 runs (3 to 21 atoms): 18 to 763 s each on 4 vCPUs (AMD EPYC, Intel Xeon).", "search by a learned potential (OrbMol-v2) plus a model of solvation, 4 runs (3 to 9 atoms): 10 to 170 s each on 4 vCPUs (AMD EPYC).", "relaxation of the lowest candidates by B3LYP-D4 in C-PCM water, in PySCF, 5 runs (3 to 13 atoms): 17 to 130 s each on 4 vCPUs (AMD EPYC, Intel Xeon).", "vibrations by B3LYP-D4 in C-PCM water, in PySCF, 5 runs (3 to 13 atoms): 7 to 184 s each on 4 vCPUs (AMD EPYC, Intel Xeon)."]}